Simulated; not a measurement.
{"formula": "Mg4HgS5", "space_group": "R3m", "property": "point defect", "of": {"defect": "S on Hg's site"}, "method": {"name": "r²SCAN supercell at one k-point, searched from several starting structures in PBEsol, corrected for its size, and set against HSE06's band edges", "program": "VASP 6.6.1, with our DFT code for the band edges and the permittivity, and pydefect 0.10.1 for the correction"}, "notes": ["Charges from +4 to −2 were calculated, in a supercell of 70 atoms whose images lie 10.7 Å apart. There, at one mean-value k-point, away from Γ, VASP relaxed 30 defect structures with PBEsol, and then, with r²SCAN, the best at each charge that the defect held. A relaxation stops, often at its first step in the second functional, once it is predicted to gain under 4 meV more in the first or 8 meV in the second, and that gain is counted. One that runs out of steps may have up to 50 meV left. The size correction (after Kumagai and Oba) uses a static permittivity of 7.3 to 8.7 by axis.", "The remaining notes are on the crystal's structure and ground state.", "The gap in r²SCAN is typically 20 to 30% too narrow, by our tests."], "caution": "Some of these results are doubtful; see the notes after them.", "values": {"host_band_gap_eV": 2.28, "stable_charges": [2, 1, 0, -2], "further_charges_may_be_stable": true, "transition_levels": [{"charges": "+2/+1", "above_valence_band_eV": 0.14, "below_conduction_band_eV": 2.15}, {"charges": "+1/0", "above_valence_band_eV": 0.66, "below_conduction_band_eV": 1.63}, {"charges": "0/-2", "above_valence_band_eV": 1.52, "below_conduction_band_eV": 0.76}], "formation_energy_with_fermi_level_at_valence_band_top_eV": {"+3": 1.65, "+2": 0.91, "+1": 1.04, "0": 1.7, "-1": 3.24, "-2": 4.73}, "formation_energy_with_fermi_level_in_mid_gap_eV": 1.7, "growth_for_these_energies": {"favours_the_defect": "most", "chemical_potentials_from_elements_at_0_K_eV": {"S": 0.0, "Hg": -0.48}, "in_equilibrium_with": ["the phases into which the crystal would decompose, in its place", "elemental S", "solid HgS from the Materials Project"]}, "opposite_growth": {"chemical_potentials_from_elements_at_0_K_eV": {"S": -0.48, "Hg": 0.0}, "in_equilibrium_with": ["the phases into which the crystal would decompose, in its place", "elemental Hg", "solid HgS from the Materials Project"], "adds_to_formation_energy_eV": 0.96}, "unpaired_electrons": {"+2": 0, "+1": 1, "0": 0, "-2": 0}, "capture_of_a_carrier": {"charge_before": -2, "captures": "hole", "zero_phonon_line_eV": 1.49, "relaxation_energy_eV": 0.66, "mean_phonon_energy_meV": null, "huang_rhys_factor": null, "classical_barrier_to_nonradiative_capture_eV": null, "emission_peak_if_radiative_eV": 0.83, "emission_width_at_300_K_eV": 0.45}}, "structure": {"cell": {"a": 4.044, "c": 49.432}, "sites": [["Mg", "3a", 0, 0, 0], ["Mg", "3a", 0, 0, 0.1969], ["Mg", "3a", 0, 0, 0.3988], ["Mg", "3a", 0, 0, 0.7978], ["Hg", "3a", 0, 0, 0.597], ["S", "3a", 0, 0, 0.1472], ["S", "3a", 0, 0, 0.3492], ["S", "3a", 0, 0, 0.5454], ["S", "3a", 0, 0, 0.7482], ["S", "3a", 0, 0, 0.9505]], "relaxed_in": "r²SCAN", "starting_structure": "a calculated one from the Alexandria database"}, "ground_state": {"method": "r²SCAN", "program": "our DFT code", "energy_above_hull_meV_per_atom": 38, "magnetic_order": "none"}, "notes_on_the_results": {"notes": ["Aligned by the mean electrostatic potential, HSE06's valence-band top lies 0.40 eV below r²SCAN's, and its conduction-band bottom 0.17 eV above r²SCAN's, whose gap is 1.72 eV with the supercell's settings. These values leave out spin–orbit coupling, which narrows the ground state's gap by 0.03 eV. Unless it is said below, a deep level stays put while those edges move, so its depth changes by that edge's shift.", "The level (0/−2) takes more than one electron at once, but there the charge −1 lies 0.02 eV higher, so near that a negative U isn't shown.", "At a charge of +2, it has 3 S at 2.05 to 2.14 Å, where Hg had 4 S at 2.54 Å (of which 1 S is now 3.06 Å away), and lies 0.4 Å off the site. At a charge of +1, with one unpaired electron and 65% of the atoms' spin on two S, it has 2 S at 2.06 Å, where Hg had 4 S at 2.54 Å (of which 2 S are now 2.87 to 3.08 Å away), and lies 0.6 Å off the site. At a charge of 0, it has 3 S at 2.21 to 2.57 Å, where Hg had 4 S at 2.54 Å (of which 1 S is now 3.53 Å away), and lies 1.0 Å off the site. At a charge of −2, it has 1 S at 2.14 Å and 2 Mg at 2.49 Å, where Hg had 4 S at 2.54 Å (of which 3 S are now 3.04 to 3.64 Å away), and lies 1.8 Å off the site, and one S atom has moved 1.1 Å away from the defect's site.", "These energies put the crystal 38 meV per atom above its competing phases of other formulas, so it is taken as level with them, which narrows the chemical potentials' range or fixes them.", "At a charge of −2 the defect can capture a hole from the valence-band top, which frees 1.49 eV. The atoms then rearrange, by 23.9 amu^½ Å in mass-weighted distance, and give 0.66 eV to phonons, so the emission peaks at 0.83 eV. Of that relaxation, 0.15 eV is the correction for the cell's size, mostly for the ions' polarisation beyond it. The motion and its forces are only those within the cell. An atom moves by 1.5 Å or more, so that distance is too long if a like site lies nearer. By the forces that set off that motion, the phonons' mean energy is 19 meV, and so the Huang–Rhys factor is 34. That makes the band 0.27 eV wide at half its height in the cold, and 0.45 eV at 300 K. The two states' parabolas cross 0.26 eV up, which is the classical barrier to capture without light. Any error in HSE06's gap passes into these energies. This capture is at the level (−1/−2), 1.49 eV above the valence-band top and 0.79 eV below the conduction-band bottom. That isn't among the levels above, since the state at a charge of −1 misses being stable by 0.02 eV where it comes nearest. In that state, with one unpaired electron and 50% of the atoms' spin on one S, it has 1 S at 2.07 Å, where Hg had 4 S at 2.54 Å (of which 3 S are now 2.76 to 3.72 Å away), and lies 1.5 Å off the site, and one S atom has moved 0.7 Å away from the defect's site. One pair of parabolas doesn't describe so long a move, so the phonons' energy, the Huang–Rhys factor and the barrier can't be trusted. In our tests in GaN, this method's emission peaks were 0.15 to 0.9 eV too low.", "That near the valence-band top, and at so high a charge, (+2/+1) may not lie in the gap at all, given the error of the correction for the cell's size.", "With the Fermi level at the valence-band top, the formation energy is 3.21 eV at a charge of +4. By these runs that charge is never stable, and in a larger cell the defect may not keep it.", "At a charge of +3, where it isn't stable, the last carriers may be the band's own, which only so small a cell holds near the defect. The size correction reaches 1.6 eV, so the energy at a charge of +3 is less sure. The level (+2/+1) lies inside r²SCAN's own valence band, and would leave the gap if it moved with that edge to HSE06's. Only the nearest neighbours are listed, so longer bonds may be left out."], "on_the_method": {"known_error": "This sort of defect wasn't checked systematically, but donors' levels deeper than 0.1 eV were 0.4 eV from measured ones on average, and anion vacancies' 0.6 eV; formation energies were 0.5 eV off for Schottky and Frenkel pairs, nearly all in halides, and a like calculation of neutral oxygen vacancies was 0.8 eV off."}}, "run_times": {"this_property": ["Our DFT code, r²SCAN single point (10 atoms, 49 k-points): 8 s on 4 vCPUs (AMD EPYC).", "Our DFT code, HSE06 single point (10 atoms, 49 k-points): 19 s on 16 vCPUs (Intel Xeon).", "Our DFT code, r²SCAN single point with band energies (10 atoms, 100 k-points, bands at 4 k-points): 6 s on 4 vCPUs (AMD EPYC).", "Our DFT code, r²SCAN DFPT Γ-point phonons, permittivity and Born charges with their ground state (10 atoms, 100 k-points, further k-points of its own for the field's response): 55 s on 16 vCPUs (AMD EPYC).", "pydefect, finite-size charge corrections, 32 runs: 2 to 4 s each on 4 vCPUs, summing to 91 s.", "Its runs, timed or not, include those on the perfect crystal, and any on an element, but not those behind its hull of competing phases."]}}